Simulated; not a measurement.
{"formula": "Ca3Zn4", "space_group": "Immm", "property": "relaxed structure and formation energy", "method": {"name": "r²SCAN", "program": "dft", "known_error": "On alloys and other crystals with few anions or none in our tests, it missed measured formation enthalpies by 0.05 eV per atom and volumes by 1.5% on average. Its competing phases and elements may have used any of our builds. Put on one zero, their energies agreed within 0.13 meV per atom in nine of ten, but about one magnetic run in fifty ended in another state."}, "notes": ["A learned potential took the relaxation's first steps, and DFT finished it. No distortion of lower symmetry was looked for, except any that an order of spins or orbitals brings, so the crystal may be unstable against one.", "The hull is built from a list of measured and predicted phases of these elements, in the same method. Most of those were relaxed by a learned potential and then loosely by DFT, which in a few left the potential's cell as it was.", "The states at the Fermi level are averaged over about 0.1 eV.", "A label such as Ca1 counts that element's sites, in the structure's order.", "The formation energy is relative to fcc Ca and hcp Zn."], "structure": {"cell": {"a": 4.016, "b": 4.418, "c": 19.148}, "sites": [["Ca", "2a", 0, 0, 0], ["Ca", "4j", 0.5, 0, 0.3131], ["Zn", "4i", 0, 0, 0.4348], ["Zn", "4j", 0.5, 0, 0.1343]], "relaxed_in": "r²SCAN", "before_relaxation": {"source": "a calculated one from the Alexandria database", "space_group": "Immm", "cell": {"a": 3.997, "b": 4.453, "c": 19.426}, "sites": [["Ca", "2a", 0, 0, 0], ["Ca", "4j", 0.5, 0, 0.3115], ["Zn", "4i", 0, 0, 0.4343], ["Zn", "4j", 0.5, 0, 0.1367]]}}, "values": {"formation_energy_eV_per_atom": -0.263, "energy_above_hull_meV_per_atom": 17, "cohesive_energy_eV_per_atom": 2.0, "band_gap_eV": 0.0, "states_at_fermi_level_per_eV_per_atom": 0.78, "unenhanced_sommerfeld_coefficient_mJ_per_K2_per_mol_of_atoms": 1.85, "density_g_per_cm3": 3.73, "volume_Å3_per_atom": 24.27, "magnetic_order": "none", "dimensions_of_bonding": 3, "is_polar": false, "nearest_neighbours_Å": {"Zn–Zn": 2.5, "Ca–Zn": 3.07}, "neighbours": {"Ca1": "12 Zn (8 at 3.24 and 4 at 3.26 Å)", "Ca2": "7 Zn (2 at 3.07, 4 at 3.15 and 1 at 3.42 Å) and 4 Ca at 3.84 Å", "Zn1": "3 Zn (1 at 2.50 and 2 at 2.58 Å) and 6 Ca (2 at 3.07 and 4 at 3.24 Å)", "Zn2": "2 Zn at 2.58 Å (118° apart) and 7 Ca (4 at 3.15, 2 at 3.26 and 1 at 3.42 Å)"}, "lowest_mixture_of_other_formulas": [{"formula": "CaZn", "space_group": "Pnma", "share_of_atoms": 0.571, "formation_energy_eV_per_atom": -0.252, "structure_is_by_analogy": true}, {"formula": "CaZn2", "space_group": "Imma", "share_of_atoms": 0.429, "formation_energy_eV_per_atom": -0.318, "structure_is_from": "the Materials Project"}], "energy_above_that_mixture_meV_per_atom": 17}, "notes_on_the_results": {"notes": ["Another structure of this formula, one built by analogy with a form of Ca₃Ir₃Zn, in space group Cmcm, lies 11 meV per atom below the crystal. That structure has a formation energy of −0.274 eV per atom and 23.5 Å³ per atom, and is listed with 14 atoms in its primitive cell. On its own mesh of k-points, that structure's gap is zero in r²SCAN.", "The relaxed crystal is itself among the listed phases, one from Alexandria.", "No lower state came from starting with parallel or opposed spins."]}, "run_times": {"relaxation_and_ground_state": ["The learned potential PET-MAD, first guess at the structure, which DFT may not use (7 atoms): 11 s on 4 vCPUs (Intel Xeon).", "r²SCAN single point, 10 runs: from 4 s (7 atoms, 200 k-points, light settings) to 34 s (14 atoms, 96 k-points, spin-polarised, light settings) on 4 vCPUs, summing to 2.5 min.", "r²SCAN single point, 2 runs (spin-polarised, light settings): 5 s (7 atoms, 200 k-points) and 22 s (14 atoms, 100 k-points) on 16 vCPUs.", "r²SCAN relaxation (7 atoms, 243 k-points, 6 steps): 42 s on 4 vCPUs (AMD EPYC 7R43).", "r²SCAN relaxation (7 atoms, 560 k-points, 4 steps): 8 s on 16 vCPUs (AMD EPYC).", "r²SCAN single point with band energies (7 atoms, 240 k-points, bands at 239 k-points): 34 s on 4 vCPUs (Intel Xeon 6975P-C).", "Together these used 25 vCPU-minutes."]}}